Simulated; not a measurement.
{"formula": "LiSrB9O15", "space_group": "R3c", "property": "electric field gradients and quadrupole couplings", "method": {"name": "r²SCAN", "program": "dft", "known_error": "In our tests on 74 crystals, 83 quadrupole couplings of various elements lay typically 10% from the measured ones, and within 25% four times in five, though small ones can be far off."}, "notes": ["The gradients are for atoms at rest. Vzz is the tensor's principal value of largest size. A coupling is the size of eQVzz/h, for the isotope's tabulated quadrupole moment Q (Stone, IAEA, INDC(NDS)-0833, 2021). A site's number counts its element's sites in the structure's order.", "The remaining notes are on the crystal's structure and ground state.", "The gap in r²SCAN is typically 20 to 30% too narrow, by our tests."], "caution": "Some of these results are doubtful; see the notes after them.", "structure": {"cell": {"a": 10.623, "c": 17.6}, "sites": [["Li", "6a", 0, 0, 0.0001], ["Sr", "6a", 0, 0, 0.231], ["B", "18b", 0.062, 0.2685, 0.3957], ["B", "18b", 0.1072, 0.3357, 0.7892], ["B", "18b", 0.1251, 0.3954, 0.1828], ["O", "18b", 0.0005, 0.1722, 0.4565], ["O", "18b", 0.0113, 0.2587, 0.1767], ["O", "18b", 0.0845, 0.4054, 0.4033], ["O", "18b", 0.0993, 0.2255, 0.3314], ["O", "18b", 0.2114, 0.4435, 0.2448]], "relaxed_in": "r²SCAN", "starting_structure": "a measured one from the Crystallography Open Database"}, "values": {"sites": {"Li": {"Vzz_1e21_V_per_m2": 0.046, "asymmetry": 0.0, "isotope": "7Li", "quadrupole_coupling_size_MHz": 0.045, "highest_NQR_line_MHz": 0.022}, "Sr": {"Vzz_1e21_V_per_m2": 5.6, "asymmetry": 0.0, "isotope": "87Sr", "quadrupole_coupling_size_MHz": 41.3, "highest_NQR_line_MHz": 6.88}, "B1": {"Vzz_1e21_V_per_m2": 2.66, "asymmetry": 0.29, "Vzz_axis": "at 87° to its shortest bond (to O)", "isotope": "11B", "quadrupole_coupling_size_MHz": 2.61, "highest_NQR_line_MHz": 1.32}, "B2": {"Vzz_1e21_V_per_m2": -0.142, "asymmetry": 0.92, "Vzz_axis": "at 52° to its shortest bond (to O)", "isotope": "11B", "quadrupole_coupling_size_MHz": 0.14, "highest_NQR_line_MHz": 0.079}, "B3": {"Vzz_1e21_V_per_m2": 2.6, "asymmetry": 0.33, "Vzz_axis": "at 87° to its shortest bond (to O)", "isotope": "11B", "quadrupole_coupling_size_MHz": 2.55, "highest_NQR_line_MHz": 1.3}, "O1": {"Vzz_1e21_V_per_m2": 7.66, "asymmetry": 0.2, "isotope": "17O", "quadrupole_coupling_size_MHz": 4.74, "highest_NQR_line_MHz": 1.41}, "O2": {"Vzz_1e21_V_per_m2": 8.0, "asymmetry": 0.6, "isotope": "17O", "quadrupole_coupling_size_MHz": 4.95, "highest_NQR_line_MHz": 1.4}, "O3": {"Vzz_1e21_V_per_m2": 8.21, "asymmetry": 0.7, "isotope": "17O", "quadrupole_coupling_size_MHz": 5.08, "highest_NQR_line_MHz": 1.41}, "O4": {"Vzz_1e21_V_per_m2": 8.19, "asymmetry": 0.77, "isotope": "17O", "quadrupole_coupling_size_MHz": 5.07, "highest_NQR_line_MHz": 1.39}, "O5": {"Vzz_1e21_V_per_m2": 7.94, "asymmetry": 0.6, "isotope": "17O", "quadrupole_coupling_size_MHz": 4.91, "highest_NQR_line_MHz": 1.39}}}, "ground_state": {"method": "r²SCAN", "program": "dft", "energy_above_hull_meV_per_atom": 1, "magnetic_order": "none"}, "notes_on_the_results": {"notes": ["By Löwdin's projections, B1's p orbital along the axis of Vzz holds 0.49 electrons, and the two across it 0.61 each on average; B2's p orbital along the axis of Vzz holds 0.58 electrons, and the two across it 0.58 each on average; B3's p orbital along the axis of Vzz holds 0.50 electrons, and the two across it 0.62 each on average. These counts move charge from anions to cations, so they compare only between sites with like neighbours, and to about 0.03 electron. In our tests an imbalance of under 0.2 electron followed the gradient poorly.", "Where the asymmetry is near 1, Vzz's sign and axis say little."]}, "run_times": {"this_property": ["r²SCAN single point with electric field gradients (52 atoms, 80 k-points): 25 s on 16 vCPUs (AMD EPYC).", "r²SCAN single point (52 atoms, 80 k-points): 27 s on 16 vCPUs (AMD EPYC).", "Together these used 14 vCPU-minutes."]}}